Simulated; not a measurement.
{"formula": "Co2Mn0.5Zr0.5Sn", "space_group": "Fm-3m", "property": "random alloy", "of": {"alloy": "Co2Mn1-xZrxSn", "x": 0.5}, "method": {"name": "r²SCAN on a special quasirandom cell of 64 atoms, at 0 K and without the entropy of mixing", "program": "The DFT code, and icet 4.0 for the arrangement", "known_error": "We have no test on such alloys, and in our tests on eight alloys of two metals, the mixing energy missed the measured or fitted one by 17 meV per atom on average, and by 48 in Cu–Au."}, "notes": ["Those differ slightly, which adds to the error of any difference between the runs, and can by itself fail a check.", "In our tests on metals, r²SCAN made strong magnets' moments 14% too large on average, and gave moments to many that have no magnetic order, which can also shift a mixing energy.", "The distances are means over each shared site's 8 nearest atoms.", "Our list of phases has no other structure of this formula, so none was compared.", "r²SCAN puts the magnetic metals Cr, Fe and Co too low in energy beside many of their compounds, so one that has been made can seem unstable, most of all where that element is among its competing phases. In our tests, the formation energies of CoSb, Co₂P, Zr₂Co, HfCo₂, FeGe, FeSi and Cr₃Si lay about 0.1 to 0.2 eV per atom above measured ones, but those of Pt's alloys with Cr or Fe (CrPt₃, FePt, FePt₃ and Fe₃Pt) lay about as far below. r²SCAN puts grey tin, the reference for Sn, about 0.1 eV per atom too far below white tin, the metal (against the real difference in Mehl et al., arXiv:2010.07168). So a metal's formation energy can be about 0.1 eV too high for each Sn atom, as our fit to measured intermetallics also finds, with a wide scatter. That changes its energy above the hull only where elemental Sn is a competing phase."], "values": {"mixing_energy_meV_per_atom": 32.0, "interaction_parameter_eV_per_shared_site": 0.512, "formation_energy_eV_per_atom": -0.232, "net_spin_moment_μB_per_atom": 0.88, "mean_sizes_of_spin_moments_in_atomic_spheres_μB": {"Co": 1.08, "Mn": 3.56, "Zr": 0.2}, "density_g_per_cm3": 8.98, "volume_Å3_per_atom": 14.31, "volume_above_vegards_law_percent": 0.6, "mean_nearest_neighbour_distances_Å": {"Co–Mn": 2.63, "Co–Zr": 2.67}}, "structure": {"cell": {"a": 6.118}, "sites": [["Co", "8c", 0.25, 0.25, 0.25], [{"Mn": 0.5, "Zr": 0.5}, "4a", 0, 0, 0], ["Sn", "4b", 0.5, 0.5, 0.5]], "relaxed_in": "r²SCAN", "starting_structure": "one between the relaxed Co2MnSn and Co2ZrSn, both begun in the structure of Co2MnSn, which is a measured one from the Crystallography Open Database"}, "ground_state": {"method": "r²SCAN", "program": "dft", "energy_above_hull_meV_per_atom": 32}, "notes_on_the_results": {"notes": ["The mixing energy takes the end members on the cell's own k-points, and would be 31.9 meV per atom with them on their usual meshes. In our tests on small cells of metals, the k-points left errors of up to 4 meV per atom in the mixing energy.", "The cell's spins were started in the ferromagnetic order that was found for Co2MnSn, but any on Zr as they lie in Co2ZrSn. No other start was tried, so a lower state may exist, and a real alloy's spins may be disordered. The mixing energy is taken from each end member's own lowest state, which for Co2ZrSn is ferromagnetic.", "Of its spins, 2 of the 2 on Zr ended against the net moment, and none had turned over.", "The structure is the supercell's average, in Co2MnSn's symmetry, and the atoms lie up to 0.08 Å from its sites. A learned potential took the relaxation's first steps, and DFT finished it.", "The formation energy is relative to ferromagnetic fcc Co (lower in r²SCAN than its usual form), antiferromagnetic δ-Mn (lower in r²SCAN than its usual form), ω-Zr (lower in r²SCAN than its usual form) and grey Sn."]}, "run_times": {"this_property": ["r²SCAN single point, 20 runs: from 4 s (4 atoms, 6×6×6 k-mesh, spin-polarised) to 51 s (8 atoms, 864 k-points, spin-polarised) on 4 vCPUs, summing to 6.5 min.", "r²SCAN single point, 4 runs (spin-polarised): from 11 s (8 atoms, 864 k-points) to 13 min (64 atoms, 5×5×5 k-mesh) on 16 vCPUs (AMD EPYC), summing to 13 min.", "r²SCAN relaxation, 5 runs (spin-polarised): from 6 s (4 atoms, 9×9×9 k-mesh, 4 steps) to 2.0 min (8 atoms, 392 k-points, 9 steps) on 4 vCPUs, summing to 3.1 min.", "r²SCAN relaxation, 7 runs (spin-polarised): from 8 s (4 atoms, 15×15×15 k-mesh, 4 steps) to 18 min (64 atoms, 48 k-points, 4 steps) on 16 vCPUs, summing to 20 min.", "r²SCAN single point, 3 runs (spin-polarised, light settings): from 14 s (4 atoms, 9×9×9 k-mesh) to 2.6 min (8 atoms, 512 k-points) on 4 vCPUs, summing to 3.3 min.", "r²SCAN single point with band energies, 3 runs (4 atoms, spin-polarised): from 13 s (15×15×15 k-mesh, bands at 11 k-points) to 18 s (15×15×15 k-mesh, bands at 132 k-points) on 4 vCPUs, summing to 47 s.", "r²SCAN single point with density of states (4 atoms, 14×14×14 k-mesh, spin-polarised): 5 s on 16 vCPUs (AMD EPYC).", "r²SCAN+SOC single point with density of states (4 atoms, 14×14×14 k-mesh): 2.7 min on 4 vCPUs (AMD EPYC 9R45).", "The learned potential PET-OMat, first guess at the structure, which DFT may not use (4 atoms): 6 s on 4 vCPUs (AMD EPYC).", "The learned potential PET-OMat, relaxations of the shaken end members, with the choice of their supercell (64 atoms): 22 s on 4 vCPUs (AMD EPYC).", "icet and the learned potential PET-OMat, search for a special quasirandom structure, and its relaxation to start DFT from (64 atoms): 22 s on 4 vCPUs (AMD EPYC).", "Together these used 10 vCPU-hours.", "Of these, the runs added for a random alloy's supercell (methods run: r²SCAN, a learned potential) used 9.8 vCPU-hours.", "A calculation may also rest on runs that weren't added for it.", "Its runs, timed or not, include those on its pure end members."]}}